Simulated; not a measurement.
{"formula": "AgInGeTe4", "space_group": "I-4", "property": "point defect", "of": {"defect": "Al on Ge's site"}, "method": {"name": "HSE06 supercell at one k-point, with the atoms held where r²SCAN+rVV10 left them after a search in PBEsol, and corrected for its size", "program": "VASP 6.6.1, with our DFT code for the band gap and the permittivities, and pydefect 0.10.1 for the correction"}, "notes": ["Charges from +1 to −1 were calculated, in a supercell of 56 atoms whose images lie 12.3 Å apart. There, at one mean-value k-point, away from Γ, VASP relaxed seven defect structures with PBEsol, and then, with r²SCAN+rVV10, the best at each charge that the defect held. A relaxation stops, often at its first step in the second functional, once it is predicted to gain under 4 meV more in the first or 8 meV in the second, and that gain is counted. One that runs out of steps may have up to 50 meV left. The size correction (after Kumagai and Oba) uses a static permittivity of 13.3 to 14.3 by axis.", "Only the nearest neighbours are listed, so longer bonds may be left out.", "A shallow level's depth isn't the hybrid's own, since the model takes its mass and permittivity from the study in r²SCAN.", "The remaining notes are on the crystal's structure and ground state.", "r²SCAN+rVV10 puts Cu's and Ag's filled d levels too high, so such a compound's gap is typically 0.6 to 1.1 eV too narrow, and can close.", "With spin–orbit coupling a gap in r²SCAN+rVV10 is usually too narrow, so it needn't be nearer the real one than the gap without."], "caution": "Some of these results are doubtful; see the notes after them.", "values": {"host_band_gap_eV": 1.35, "stable_charges": [0, -1], "transition_levels": [{"charges": "0/-1", "above_valence_band_eV": 0.03, "below_conduction_band_eV": 1.32, "kind": "shallow acceptor"}]}, "structure": {"cell": {"a": 6.145, "c": 11.901}, "sites": [["Ag", "2a", 0, 0, 0], ["In", "2c", 0, 0.5, 0.25], ["Ge", "2b", 0, 0, 0.5], ["Te", "8g", 0.2054, 0.2677, 0.6329]], "relaxed_in": "r²SCAN+rVV10", "starting_structure": "a guess, made by putting other elements into another crystal's structure, and relaxing or resizing it with learned potentials"}, "ground_state": {"method": "r²SCAN+rVV10", "program": "our DFT code", "energy_above_hull_meV_per_atom": 0, "magnetic_order": "none"}, "notes_on_the_results": {"notes": ["VASP then ran HSE06 on two of the defect's structures and on the perfect cell, with the atoms held. Those are the states that were stable in r²SCAN or might become so, and the hybrid hasn't tested any other charge. The valence-band top is the perfect cell's highest level, moved by r²SCAN's step from its k-point to the true top, and the gap of 1.3 eV is HSE06's by our DFT code. These values leave out spin–orbit coupling, which narrows the ground state's gap by 0.24 eV.", "As the Fermi level rises through the gap, the defect's charge goes from 0 to −1. (0/−1) is shallow: no deeper state of its hole was found, and a hydrogen-like model with a calculated band mass of 0.42 free-electron masses binds it by roughly 0.031 eV. No positive state was found to be stable in the gap.", "Counting from the valence-band top, the study from r²SCAN+rVV10's energies, in the same gap, has (0/−1) shallow, about 0.031 eV from the valence-band top by a hydrogen-like model.", "At a charge of −1, it has 4 Te at 2.60 Å, where Ge had 4 Te at 2.61 Å.", "In HSE06 some of the charge is in a band at a charge of 0, so that state is left out.", "These further numbers aren't settled. A state at a charge of 0 isn't counted, since some of the charge is in a band. If it is counted, then by HSE06's own states, at 0 and −1, (0/−1) lies 0.07 eV above the valence-band top. The energy of so spread a hole depends on the cell. At its one k-point, the perfect crystal's highest filled level lies 0.12 eV below the valence-band top, and the hole gains up to 0.07 eV by exchange with itself."], "on_the_method": {"known_error": "Only two deep acceptors' levels were checked, which were 0.06 and 0.13 eV deeper than measured."}}, "run_times": {"this_property": ["Our DFT code, r²SCAN single point, 2 runs (7 atoms): 10 s (4×4×4 k-mesh) and 28 s (200 k-points) on 4 vCPUs (AMD EPYC).", "Our DFT code, r²SCAN single point with band energies, 2 runs (7 atoms, 5×5×5 k-mesh): 14 s (bands at 6 k-points) and 27 s (bands at 87 k-points) on 4 vCPUs (AMD EPYC).", "Our DFT code, HSE06 single point with band energies (7 atoms, 75 k-points, bands at 2 k-points): 72 s on 16 vCPUs (AMD EPYC).", "Our DFT code, HSE06 single point (7 atoms, 75 k-points): 80 s on 16 vCPUs (AMD EPYC).", "Our DFT code, r²SCAN single point with band energies (7 atoms, 75 k-points, bands at 4 k-points): 8 s on 4 vCPUs (AMD EPYC).", "Our DFT code, r²SCAN DFPT Γ-point phonons, permittivity and Born charges with their ground state (7 atoms, 5×5×5 k-mesh, 7×7×7 k-mesh for the density and further k-points of its own for the field's response): 2.8 min on 16 vCPUs (AMD EPYC).", "pydefect, finite-size charge corrections, 7 runs: 2 to 3 s each on 4 vCPUs, summing to 15 s.", "Its runs, timed or not, include those on the perfect crystal, and the semilocal search for the defect's structures."]}}